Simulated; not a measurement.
{"property": "binding of a point defect to a dislocation", "host": "BAs", "host_structure": "zinc-blende", "dislocation": "90° Shockley partial", "burgers_vector": "1/6⟨112⟩, 1.95 Å long", "line": "⟨110⟩", "glide_plane": "{111}", "core": "B core", "form": "glide set, with the double-period reconstruction", "defect": "In in place of As", "series": ["Substitutes for As, and its vacancy, at the 90° Shockley partial (B core; double period) in BAs, by defect", "In in place of As at the dislocations of BAs, by dislocation"], "definition": "The defect's energy in the perfect crystal less that at its best place found at the core, each over the same cell without it, so that a positive value means attraction. The defect is defined by the atoms added and removed, and may take any shape. The main value has the Fermi level at the middle of each method's own gap, and on each side the charge that HSE06 makes stable there, among those found. The cores' own bands keep their filling. The guest has left its site and is bonded to As, as when it changes places with a neighbour, both at the core and in the perfect crystal. No start had the guest and that neighbour far apart, which may be lower still.", "cell": "A periodic cell of 576 atoms, 13.5 Å long along the line, has two straight dislocations of opposite sign, joined by a ribbon of intrinsic stacking fault. Each lies 17 Å from the nearest other, and the cell was strained to cancel its mean stress, except along the line. The two cores are chemically unlike, and can carry opposite charges, which shifts each one's electrostatic potential. One dislocation takes the defect.", "method": "Plane-wave PAW DFT in our DFT code, at 0 K, with no vibrations or spin–orbit coupling. Every run has a cutoff of 330 eV (the middle of its fade, and below the program's default for many elements), with our DFT code's larger frozen core for As, and Gaussian smearing of 0.01 eV. r²SCAN relaxed the structures, at its own lattice. The values in HSE06 and a dielectric-dependent r²SCAN hybrid (10.7% exact exchange, which is 1/ε∞ in r²SCAN) are single points on those. Each supercell's energy follows our DFT code's search for lower electronic states, magnetic ones included. The reference is a perfect supercell of 576 atoms with the same length along the line. Forces are under 0.02 eV/Å, at the k-point (¼, ¼, ¼). Charged cells have Kumagai and Oba's correction, with r²SCAN's static permittivity (a mean of 9.4), and the two cells are aligned by the potential at the atoms farthest from the cores. A charge counts only where our own test finds its carriers bound to the defect, and not spread through the cell or along a core. A carrier that only a hybrid's own relaxation would trap is missed.", "search": "At the core the learned potential PET-MAD made 65 relaxations, from unlike sites and from random leaps. At each charge of the main search another learned potential relaxed 45 starts. DFT relaxed 34 structures: the lowest of those and some sites picked for their strain or bonding, and at other charges its own lowest and some with a bond opened, and some in which the guest had changed places with a neighbour, on selected bonds only. The perfect crystal was searched likewise, with 11 in DFT, some from such a change of places.", "known_errors": "This kind of calculation missed its small check against measurements. In Si, r²SCAN binds neutral O 44% and neutral B 90% more strongly than measured, and neutral Au 53% more weakly, though measurements average over sites. A weaker check of sites, mostly against images of nitride alloys, passed with 9 of 10: in eight cases in GaN, AlN and diamond (four from one experiment) r²SCAN puts the solute on the observed side of the core, as its size alone would, and in GaN it picks the dislocation that gathers more Al, but not the one that gathers more Mg. Binding energies in other hosts, and the charge levels, are unchecked. In 15 repeats, a cell with 1.8 times the atoms changed r²SCAN's binding by 0.025 eV (3%) on average, and by up to 0.08 eV (20%) for a charged dopant in GaAs. In 5, a longer line changed it by 0.016 eV (1%) on average. In 29 random cases, two searches from different seeds, one twice as wide and neither with exchanges of atoms, gave main values within 0.05 eV in 25. For a vacancy and an interstitial in SiC they differed by 0.6 and 0.7 eV (19 and 66%). In 6 cases the energy at some charge differed by over 0.1 eV, so the other charges and the levels are less sure. On 67 bindings in 14 semiconductors, r²SCAN in VASP differed by 0.024 eV (2%) on average, and at most by 0.18 eV (43%), for Cu in InP. That leaves out five in which VASP ended in another spin state, and those in which it gave no value. In 58 tests of r²SCAN, PBEsol and RPBE on small cells, these settings gave forces within 0.5% of those at 600 eV with the default cores.", "doubts": ["Some of these results are doubtful; see the notes after them."], "charge": {"at_the_core": 0, "in_the_perfect_crystal": -1}, "binding_energy_eV": {"r²SCAN": 1.31, "HSE06": 1.43, "dielectric-dependent r²SCAN hybrid": 1.35}, "by_charge": {"+2": {"r²SCAN at the core": "4 B at 2.25–2.43 Å, 0.0 μB, but not stable while the clean core is neutral, so the core itself may hold these carriers", "r²SCAN in the perfect crystal": "leaves holes in a band"}, "+1": {"r²SCAN at the core": "4 B at 2.26–2.50 Å, 1.0 μB, but not stable while the clean core is neutral, so the core itself may hold these carriers", "r²SCAN in the perfect crystal": "4 B at 2.27–2.28 Å, 3.0 μB, and metastable, as freeing carriers to a band gains 0.40 eV"}, "0": {"r²SCAN at the core": "2 B + 3 As at 2.33–2.58 Å, 0.0 μB", "r²SCAN in the perfect crystal": "1 B + 3 As at 2.24–2.49 Å, 0.0 μB", "binding_eV": {"r²SCAN": 1.53, "HSE06": 1.63}}, "−1": {"r²SCAN at the core": "changes the other dislocation's bonds, probably by passing carriers to it", "r²SCAN in the perfect crystal": "1 B + 3 As at 2.19–2.49 Å, 1.0 μB"}, "−2": {"r²SCAN at the core": "changes the other dislocation's bonds, probably by passing carriers to it", "r²SCAN in the perfect crystal": "1 B + 3 As at 2.13–2.49 Å, 0.0 μB"}}, "charge_levels": {"about": "Transitions between the charges that count, in eV above the perfect crystal's valence edge, so with no shallow, hydrogen-like ones. HSE06 has only the charges that r²SCAN makes stable, or nearly so, in or near its gap, at the core or in the crystal. The core's are given only within the window in which the clean core stays neutral, as judged by the clean array's bands and by opening a bond to trap two carriers.", "r²SCAN": {"crystal's_gap": 1.4, "in_the_perfect_crystal": {"0/−1": 0.49, "−1/−2": 1.11}, "window": [0.11, 0.54], "at_the_core": "none found", "binding_eV_with_the_Fermi_level_at_the_window's_ends": [1.53, 1.48]}, "HSE06": {"crystal's_gap": 1.84, "in_the_perfect_crystal": {"0/−1": 0.72, "−1/−2": 1.38}, "window": [0.13, 0.98], "at_the_core": "none found", "binding_eV_with_the_Fermi_level_at_the_window's_ends": [1.63, 1.37]}}, "by_place": {"about": "r²SCAN's binding at each unlike place that it relaxed, with the charge 0 there and in the perfect crystal. In the crystal the guest has changed places with a neighbour, so a place where it has kept its site is omitted, unless that is the best. Where the guest has left its site, x and y are its own, and the volume is that site's.", "columns": ["x from the core's middle (Å)", "y", "the clean site's volume (% over the crystal's)", "nearest atoms", "binding (eV)"], "rows": [[0.0, -2.1, 5.0, "2 B + 3 As at 2.33–2.58 Å", 1.53], [0.0, -2.1, 5.2, "2 B + 3 As at 2.34–2.57 Å", 1.44], [-0.5, -0.4, 5.2, "3 B + 2 As at 2.26–2.79 Å", 1.22], [0.5, -0.2, 5.0, "3 B + 2 As at 2.26–2.62 Å", 1.12], [-3.0, -2.2, -2.4, "3 B + 3 As at 2.29–2.71 Å", 0.93], [1.8, -0.1, 5.0, "2 B + 3 As at 2.37–2.56 Å", 0.6], [0.7, 0.0, 5.2, "3 B + 2 As at 2.24–2.70 Å", 0.45], [-0.8, -0.1, 5.0, "3 B + 2 As at 2.26–2.66 Å", 0.26]]}, "structures_in_r²SCAN": {"about": "Of the main states. Atoms are given in Å from the guest, with z along the line, and at the core y normal to {111}. The crystal's nearest neighbours are 2.07 Å apart. A Löwdin charge depends on its basis, and suits only a comparison of the two places.", "clean_core": {"period_ang": 6.77, "in_6.77_ang_of_line": {"rings_of_3_4_5_or_7_atoms": {"5": 4, "7": 8}, "atoms_without_their_four_usual_neighbours": {"B bonded to 3 As and 1 B": 4}}, "shortest_and_longest_bonds_ang": {"B–As": [2.0, 2.22], "B–B": [1.79, 1.79]}, "least_and_greatest_bond_angle_deg": [91, 134]}, "at_the_core": {"ang_from_the_core's_middle": 2.1, "side": "away from the extra half-plane (stretched)", "clean_site's_Voronoi_volume_percent_over_the_crystal's": 5.0, "clean_site's_neighbours": {"B": 4}, "nearest_atoms": "2 B + 3 As at 2.33–2.58 Å", "ang_off_its_site": 1.62, "host_atoms_that_moved_over_0.3_bonds": 1, "Lowdin_charge_e": 0.44, "moment_added_to_the_cell_muB": 0.0, "shape": "The guest has left its site and is bonded to As, as when it changes places with a neighbour. The clean site is the one that it has left.", "atoms": ["In 0.00 0.00 0.00", "B -0.81 2.13 -0.52", "B 0.55 2.24 0.75", "As 1.19 -1.29 -1.83", "As 1.20 -1.35 1.84", "As -2.25 -1.26 0.08", "B 2.29 2.25 0.28", "B -0.84 2.14 -2.28", "B -2.44 2.28 0.05", "B 0.15 -0.58 3.40", "As 0.52 1.49 3.07", "B 0.16 -0.57 -3.46", "B 3.17 -0.63 -1.65", "B -3.19 -0.59 -1.63", "B -3.14 -0.58 1.81", "B 3.19 -0.65 1.80"]}, "in_the_perfect_crystal": {"nearest_atoms": "1 B + 3 As at 2.19–2.49 Å", "ang_off_its_site": 1.64, "host_atoms_that_moved_over_0.3_bonds": 1, "Lowdin_charge_e": 0.38, "moment_added_to_the_cell_muB": 1.0, "guest's_Hirshfeld_moment_muB": 0.16, "charge_correction_eV": 0.09, "shape": "The guest has left its site and is bonded to As, as when it changes places with a neighbour.", "atoms": ["In 0.00 0.00 0.00", "B 0.01 2.19 0.00", "As 1.10 -1.18 1.89", "As 1.10 -1.18 -1.89", "As -2.19 -1.18 0.00", "B -0.87 2.33 1.52", "B -0.87 2.33 -1.52", "B 1.76 2.33 0.00", "B 0.02 -0.43 3.45", "B 0.02 -0.43 -3.45", "B -3.00 -0.43 1.72", "B -3.00 -0.43 -1.72", "B 3.00 -0.43 1.74", "B 3.00 -0.43 -1.74", "As -2.89 1.65 1.66", "As -2.88 1.65 -1.66", "As 0.01 1.65 3.34", "As 0.01 1.65 -3.34", "As 2.89 1.65 1.67", "As 2.89 1.65 -1.67"]}}, "notes_on_the_results": {"doubts": ["In r²SCAN the clean cell would itself take up charge at that Fermi level, so the neutral line isn't the true reference there."]}, "run_times": ["r²SCAN relaxation of the host alone in the dipole's cell, with a search for lower electronic states, in our DFT code (576 atoms): 20 s on one H100.", "a search of a defect's sites and shapes, with the learned potential PET-MAD, 2 runs (576 atoms): 210 to 329 s each on 16 vCPUs (AMD EPYC 9755).", "r²SCAN relaxation of the defect in the dipole's cell, with a search for lower electronic states, in our DFT code, 34 runs (576 atoms): 23 to 179 s each on one H100.", "relaxations with a learned potential, and not DFT, 10 runs (576 atoms): 4 to 9 s each on one shared H100.", "r²SCAN relaxation of the host after the guest has left, in the dipole's cell, with a search for lower electronic states, in our DFT code (576 atoms): 23 s on one H100.", "HSE06 single point of the defect in the dipole's cell, with a search for lower electronic states, in our DFT code, 2 runs (576 atoms): 35 to 207 s each on one H100.", "HSE06 single point of the host alone in the dipole's cell, with a search for lower electronic states, in our DFT code (576 atoms): 34 s on one H100.", "r²SCAN relaxation of carriers that the clean core traps, in the dipole's cell, with a search for lower electronic states, in our DFT code, 2 runs (576 atoms): 23 to 40 s each on one H100.", "dielectric-dependent r²SCAN hybrid single point of the defect in the dipole's cell, with a search for lower electronic states, in our DFT code (576 atoms): 44 s on one H100.", "dielectric-dependent r²SCAN hybrid single point of the host alone in the dipole's cell, with a search for lower electronic states, in our DFT code (576 atoms): 42 s on one H100.", "r²SCAN relaxation of the host alone in the perfect supercell, with a search for lower electronic states, in our DFT code (576 atoms): 20 s on one H100.", "r²SCAN relaxation of the defect in the perfect supercell, with a search for lower electronic states, in our DFT code, 11 runs (576 atoms): 21 to 209 s each on one H100.", "HSE06 single point of the defect in the perfect supercell, with a search for lower electronic states, in our DFT code, 4 runs (576 atoms): 34 to 95 s each on one H100.", "HSE06 single point of the host alone in the perfect supercell, with a search for lower electronic states, in our DFT code (576 atoms): 38 s on one H100.", "dielectric-dependent r²SCAN hybrid single point of the defect in the perfect supercell, with a search for lower electronic states, in our DFT code (576 atoms): 48 s on one H100.", "dielectric-dependent r²SCAN hybrid single point of the host alone in the perfect supercell, with a search for lower electronic states, in our DFT code (576 atoms): 47 s on one H100."]}